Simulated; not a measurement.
{"series": "Ions by the loss of Cl from GeFClₙ, in the gas", "what_changes": "the number of Cl ligands, n", "about": "These values are gathered from the members' own records, and the series may have further members that aren't given here. A pair of members is compared in the methods that have both. The methods disagree on it if two put it in opposite orders, each by more than any stated margin, and it's otherwise too close to tell if one is within that margin. Signs are counted likewise. A percentage is null where the mean size is within the margin. Agreement between methods doesn't show that they're right.", "quantities": [{"quantity": "the threshold at 0 K of dissociative attachment, with the electron on what is lost, in eV", "methods_and_checks": ["A threshold is the least energy that an electron has to bring for the parts at rest, with no barrier or resonance calculated, and a negative one means that the step gives out energy. Single points in PySCF, in a triple-zeta basis with diffuse functions (quadruple zeta for CCSD(T)), on ωB97X-D3(BJ) structures, with a shared spin–orbit shift and, unless the value is vertical, zero-point energy. A member may never have been made. Each ion has the lowest form that any start reached. Other isomers weren't searched for, and may lie lower. Thresholds of attachment aren't checked against measurements."], "members": [{"member": "e⁻ + GeFCl → GeF + Cl⁻", "ωB97M-V": 0.64, "PBE0-D3(BJ)": 0.7, "r²SCAN-D4": 0.71, "B2GP-PLYP-D3(BJ)": 0.68, "CCSD(T)": 0.67}, {"member": "e⁻ + GeFCl2 → GeFCl + Cl⁻", "ωB97M-V": -1.84, "PBE0-D3(BJ)": -1.61, "r²SCAN-D4": -1.56, "B2GP-PLYP-D3(BJ)": -1.73, "CCSD(T)": -1.78}, {"member": "e⁻ + GeFCl3 → GeFCl2 + Cl⁻", "ωB97M-V": 0.25, "PBE0-D3(BJ)": 0.27, "r²SCAN-D4": 0.2, "B2GP-PLYP-D3(BJ)": 0.33, "CCSD(T)": 0.4}], "agreement": {"margin": 0.05, "all methods": {"on_each_member's_sign": {"agree": 3, "disagree": 0}, "on_each_pair's_order": {"agree": 3, "disagree": 0}}, "PBE0-D3(BJ) against ωB97M-V": {"on_each_member's_sign": {"agree": 3, "disagree": 0}, "on_each_pair's_order": {"agree": 3, "disagree": 0}, "mean_difference": 0.103, "mean_absolute_difference_as_percent_of_the_mean_size": 11.4, "mean_absolute_difference_in_changes_between_members_as_percent_of_their_mean_size": 8.5}, "r²SCAN-D4 against ωB97M-V": {"on_each_member's_sign": {"agree": 3, "disagree": 0}, "on_each_pair's_order": {"agree": 3, "disagree": 0}, "mean_difference": 0.1, "mean_absolute_difference_as_percent_of_the_mean_size": 14.7, "mean_absolute_difference_in_changes_between_members_as_percent_of_their_mean_size": 13.3}, "B2GP-PLYP-D3(BJ) against ωB97M-V": {"on_each_member's_sign": {"agree": 3, "disagree": 0}, "on_each_pair's_order": {"agree": 3, "disagree": 0}, "mean_difference": 0.0767, "mean_absolute_difference_as_percent_of_the_mean_size": 8.4, "mean_absolute_difference_in_changes_between_members_as_percent_of_their_mean_size": 2.8}, "CCSD(T) against ωB97M-V": {"on_each_member's_sign": {"agree": 3, "disagree": 0}, "on_each_pair's_order": {"agree": 3, "disagree": 0}, "mean_difference": 0.08, "mean_absolute_difference_as_percent_of_the_mean_size": 8.8, "mean_absolute_difference_in_changes_between_members_as_percent_of_their_mean_size": 4.8}}}, {"quantity": "the threshold at 0 K of dissociative ionisation, in eV", "methods_and_checks": ["A threshold is the least energy that an electron has to bring for the parts at rest, with no barrier or resonance calculated, and a negative one means that the step gives out energy. Single points in PySCF, in a triple-zeta basis with diffuse functions (quadruple zeta for CCSD(T)), on ωB97X-D3(BJ) structures, with a shared spin–orbit shift and, unless the value is vertical, zero-point energy. A member may never have been made. Each ion has the lowest form that any start reached. Other isomers weren't searched for, and may lie lower. The check that follows covers only the members that are marked as within it. On 16 measured thresholds of dissociative ionisation (of halomethanes, three hydrides and three carbonyls), ωB97M-V is off by a mean of 0.25 eV (2.1%), which passes the limit of 3% that was set beforehand, as do its trends."], "members": [{"member": "e⁻ + GeFCl → GeF⁺ + Cl + 2 e⁻", "ωB97M-V": 11.65, "PBE0-D3(BJ)": 11.79, "r²SCAN-D4": 11.92, "B2GP-PLYP-D3(BJ)": 11.66, "CCSD(T)": 11.68}, {"member": "e⁻ + GeFCl2 → GeFCl⁺ + Cl + 2 e⁻", "ωB97M-V": 12.47, "PBE0-D3(BJ)": 12.53, "r²SCAN-D4": 12.6, "B2GP-PLYP-D3(BJ)": 12.46, "CCSD(T)": 12.51}, {"member": "e⁻ + GeFCl3 → GeFCl2⁺ + Cl + 2 e⁻", "ωB97M-V": 12.72, "PBE0-D3(BJ)": 12.72, "r²SCAN-D4": 12.77, "B2GP-PLYP-D3(BJ)": 12.69, "CCSD(T)": 12.75}], "agreement": {"margin": 0.05, "all methods": {"on_each_member's_sign": {"agree": 3, "disagree": 0}, "on_each_pair's_order": {"agree": 3, "disagree": 0}}, "PBE0-D3(BJ) against ωB97M-V": {"on_each_member's_sign": {"agree": 3, "disagree": 0}, "on_each_pair's_order": {"agree": 3, "disagree": 0}, "mean_difference": 0.0667, "mean_absolute_difference_as_percent_of_the_mean_size": 0.5, "mean_absolute_difference_in_changes_between_members_as_percent_of_their_mean_size": 13.1}, "r²SCAN-D4 against ωB97M-V": {"on_each_member's_sign": {"agree": 3, "disagree": 0}, "on_each_pair's_order": {"agree": 3, "disagree": 0}, "mean_difference": 0.15, "mean_absolute_difference_as_percent_of_the_mean_size": 1.2, "mean_absolute_difference_in_changes_between_members_as_percent_of_their_mean_size": 20.6}, "B2GP-PLYP-D3(BJ) against ωB97M-V": {"on_each_member's_sign": {"agree": 3, "disagree": 0}, "on_each_pair's_order": {"agree": 3, "disagree": 0}, "mean_difference": -0.01, "mean_absolute_difference_as_percent_of_the_mean_size": 0.1, "mean_absolute_difference_in_changes_between_members_as_percent_of_their_mean_size": 3.7}, "CCSD(T) against ωB97M-V": {"on_each_member's_sign": {"agree": 3, "disagree": 0}, "on_each_pair's_order": {"agree": 3, "disagree": 0}, "mean_difference": 0.0333, "mean_absolute_difference_as_percent_of_the_mean_size": 0.3, "mean_absolute_difference_in_changes_between_members_as_percent_of_their_mean_size": 0.9}}}, {"quantity": "the threshold at 0 K of dissociative attachment, with the electron on what remains, in eV", "methods_and_checks": ["A threshold is the least energy that an electron has to bring for the parts at rest, with no barrier or resonance calculated, and a negative one means that the step gives out energy. Single points in PySCF, in a triple-zeta basis with diffuse functions (quadruple zeta for CCSD(T)), on ωB97X-D3(BJ) structures, with a shared spin–orbit shift and, unless the value is vertical, zero-point energy. A member may never have been made. Each ion has the lowest form that any start reached. Other isomers weren't searched for, and may lie lower. Thresholds of attachment aren't checked against measurements."], "members": [{"member": "e⁻ + GeFCl → GeF⁻ + Cl", "ωB97M-V": 3.32, "PBE0-D3(BJ)": 3.18, "r²SCAN-D4": 3.16, "B2GP-PLYP-D3(BJ)": 3.27, "CCSD(T)": 3.22}, {"member": "e⁻ + GeFCl2 → GeFCl⁻ + Cl", "ωB97M-V": 0.65, "PBE0-D3(BJ)": 0.73, "r²SCAN-D4": 0.8, "B2GP-PLYP-D3(BJ)": 0.68, "CCSD(T)": 0.65}, {"member": "e⁻ + GeFCl3 → GeFCl2⁻ + Cl", "ωB97M-V": -0.03, "PBE0-D3(BJ)": 0.07, "r²SCAN-D4": 0.08, "B2GP-PLYP-D3(BJ)": 0.04, "CCSD(T)": 0.09}], "agreement": {"margin": 0.05, "all methods": {"on_each_member's_sign": {"agree": 2, "disagree": 0, "too_close_to_tell": 1}, "on_each_pair's_order": {"agree": 3, "disagree": 0}}, "PBE0-D3(BJ) against ωB97M-V": {"on_each_member's_sign": {"agree": 2, "disagree": 0, "too_close_to_tell": 1}, "on_each_pair's_order": {"agree": 3, "disagree": 0}, "mean_difference": 0.0133, "mean_absolute_difference_as_percent_of_the_mean_size": 8.0, "mean_absolute_difference_in_changes_between_members_as_percent_of_their_mean_size": 7.2}, "r²SCAN-D4 against ωB97M-V": {"on_each_member's_sign": {"agree": 2, "disagree": 0, "too_close_to_tell": 1}, "on_each_pair's_order": {"agree": 3, "disagree": 0}, "mean_difference": 0.0333, "mean_absolute_difference_as_percent_of_the_mean_size": 10.5, "mean_absolute_difference_in_changes_between_members_as_percent_of_their_mean_size": 9.3}, "B2GP-PLYP-D3(BJ) against ωB97M-V": {"on_each_member's_sign": {"agree": 2, "disagree": 0, "too_close_to_tell": 1}, "on_each_pair's_order": {"agree": 3, "disagree": 0}, "mean_difference": 0.0167, "mean_absolute_difference_as_percent_of_the_mean_size": 3.7, "mean_absolute_difference_in_changes_between_members_as_percent_of_their_mean_size": 3.6}, "CCSD(T) against ωB97M-V": {"on_each_member's_sign": {"agree": 2, "disagree": 0, "too_close_to_tell": 1}, "on_each_pair's_order": {"agree": 3, "disagree": 0}, "mean_difference": 0.00667, "mean_absolute_difference_as_percent_of_the_mean_size": 5.5, "mean_absolute_difference_in_changes_between_members_as_percent_of_their_mean_size": 6.6}}}]}